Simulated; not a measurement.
{"formula": "Ba2AgSbO6", "space_group": "I4/m", "property": "lattice thermal conductivity", "of": {"temperature_K": 300}, "method": {"name": "the phonons' Boltzmann equation with three-phonon, four-phonon and isotope scattering, and wave-like tunnelling between branches, on forces from r²SCAN", "program": "The DFT code, phono3py 4.13 and FourPhonon 1.3, with our own scripts for the force constants", "known_error": "In our test of r²SCAN near 300 K on 7 crystals with such strongly damped phonons, it was typically a factor of 1.4 from the measured value, and mostly too low."}, "notes": ["The crystal is taken as perfectly ordered, and any mixing of its elements on one kind of site, as in a solid solution, would usually lower the conductivity, and greatly if their masses differ widely.", "The conductivity is a mean over directions, for the perfect lattice as it is at 0 K, whether or not that survives to this temperature.", "The force constants were fitted to the forces in 128 randomly displaced supercells, with Born charges found by perturbation theory with r²SCAN.", "The strongest bonds set the cubic forces' share, which says little of a loosely held atom.", "The carriers' medians are weighted by the heat that each mode carries, and that of the free path needn't be the product of the other two. These medians follow whichever modes still carry the heat, so more scattering can raise them.", "The carriers' speed along a direction is only its part that way, and the figures that name no direction are of the mean.", "Branches are counted from the lowest at each wavevector.", "The phonons' mesh has 810 wavevectors, and a listed mode's share of the heat is that of all its equivalent wavevectors together. The modes nearest Γ also stand for the longer waves that the mesh misses, so their shares, and those of the lowest frequencies, depend on the mesh. The four-phonon rates are sampled at random, so the lifetime and share of a mode that is scattered mostly that way can be far off.", "Tunnelling between branches is in the conductivity, and is left out of the shares of the heat and of the medians.", "An element's sites are numbered in the order in which the structure lists them.", "Wavevectors q are in the reciprocal axes of the conventional cell.", "The values leave out spin–orbit coupling.", "The remaining notes are on the crystal's structure and ground state.", "In our tests on oxides and fluorides of Cu or Ag that is beyond divalent, the gap in r²SCAN was typically 45 to 65% narrower than HSE06's, which may itself be too wide."], "caution": "Some of these results are doubtful; see the notes after them.", "values": {"conductivity_W_per_m_K": 2.0, "conductivity_by_axis_W_per_m_K": {"a": 2.5, "b": 2.5, "c": 1.2}, "isotopically_pure_conductivity_W_per_m_K": 2.1, "conductivity_in_100_nm_grains_W_per_m_K": 1.7, "conductivity_by_axis_within_one_100_nm_grain_W_per_m_K": {"a": 2.1, "b": 2.1, "c": 0.97}, "frequency_below_which_heat_is_carried_in_100_nm_grains_cm-1": {"50%": 73, "90%": 191}, "percent_of_heat_by_the_lowest_three_branches_in_100_nm_grains": 56, "lattice_thermal_diffusivity_mm2_per_s": 0.86, "isochoric_heat_capacity_MJ_per_m3_K": 2.37, "heat_carriers": {"median_free_path_nm": 9.0, "median_speed_km_per_s": 2.5, "median_lifetime_ps": 3.6, "percent_of_heat_capacity_that_carries_half_the_heat": 1.1}, "heat_carriers_along_the_best_direction": {"median_speed_km_per_s": 2.1, "median_lifetime_ps": 3.6, "percent_of_heat_capacity_that_carries_half_the_heat": 0.7}, "heat_carriers_along_the_worst_direction": {"median_speed_km_per_s": 1.6, "median_lifetime_ps": 3.9, "percent_of_heat_capacity_that_carries_half_the_heat": 0.48}, "frequency_below_which_heat_is_carried_cm-1": {"50%": 57, "90%": 181}, "percent_of_heat_by_frequency_cm-1": {"0 to 25": 9, "25 to 50": 34, "50 to 75": 17, "75 to 100": 10, "100 to 125": 7, "125 to 150": 7, "150 to 175": 6, "175 to 200": 4, "200 to 225": 1, "225 to 250": 0, "over 250": 5}, "percent_of_heat_by_branch": {"1": 12, "2": 27, "3": 26, "4": 4, "5": 3, "6": 3, "7 to 30": 26}, "modes_that_carry_the_most_heat": [{"branch": 3, "at": "q = (1/9, 0, 0)", "equivalent_wavevectors": 4, "frequency_cm-1": 37, "speed_km_per_s": 5.4, "lifetime_ps": 18, "percent_of_heat": 7.7}, {"branch": 2, "at": "q = (1/9, 0, 0)", "equivalent_wavevectors": 4, "frequency_cm-1": 23, "speed_km_per_s": 3.4, "lifetime_ps": 31, "percent_of_heat": 5.3}, {"branch": 3, "at": "q = (1/9, 1/9, 0)", "equivalent_wavevectors": 4, "frequency_cm-1": 53, "speed_km_per_s": 5.3, "lifetime_ps": 11, "percent_of_heat": 3.9}, {"branch": 3, "at": "q = (0, 0, 1/5)", "equivalent_wavevectors": 2, "frequency_cm-1": 30, "speed_km_per_s": 4.1, "lifetime_ps": 28, "percent_of_heat": 3.9}, {"branch": 2, "at": "q = (1/9, 0, 1/5)", "equivalent_wavevectors": 8, "frequency_cm-1": 27, "speed_km_per_s": 3.1, "lifetime_ps": 10, "percent_of_heat": 2.6}, {"branch": 2, "at": "q = (1/9, 1/9, 0)", "equivalent_wavevectors": 4, "frequency_cm-1": 29, "speed_km_per_s": 3.0, "lifetime_ps": 20, "percent_of_heat": 2.3}, {"branch": 3, "at": "q = (1/9, 0, 1/5)", "equivalent_wavevectors": 8, "frequency_cm-1": 45, "speed_km_per_s": 4.4, "lifetime_ps": 3.9, "percent_of_heat": 2.0}, {"branch": 2, "at": "q = (2/9, 0, 0)", "equivalent_wavevectors": 4, "frequency_cm-1": 44, "speed_km_per_s": 2.9, "lifetime_ps": 15, "percent_of_heat": 1.3}], "heat_capacity_weighted_anharmonic_linewidth_percent_of_frequency": 7.4, "cubic_forces_at_classical_thermal_displacements_percent_of_harmonic": 18, "four_phonon_percent_of_heat_carrying_phonons_scattering": 25, "tunnelling_percent_of_conductivity": 17}, "structure": {"cell": {"a": 5.629, "c": 9.213}, "sites": [["Ag", "2a", 0, 0, 0], ["Ba", "4d", 0, 0.5, 0.25], ["Sb", "2b", 0, 0, 0.5], ["O", "4e", 0, 0, 0.2896], ["O", "8h", 0.201, 0.2992, 0]], "relaxed_in": "r²SCAN", "starting_structure": "a calculated one from the Alexandria database"}, "ground_state": {"method": "r²SCAN", "program": "dft", "energy_above_hull_meV_per_atom": 28, "magnetic_order": "none"}, "notes_on_the_results": {"notes": ["The conductivity would be 32% higher without four-phonon scattering, and unchanged in the relaxation-time approximation.", "Our own correction for the longest sound waves, which phono3py's mesh samples poorly, gives 11% of the conductivity.", "The grains' walls are taken to scatter every phonon. The conductivity in grains includes 0.35 W/(m K) of tunnelling, which was calculated again with the walls' scattering added to the modes' widths. The values by axis within one grain include tunnelling.", "Tunnelling isn't calculated again for the mean values without four-phonon scattering and with one isotope of each element, but is held at 0.35 W/(m K).", "By the fitted force constants, the lowest optical mode at Γ is 90 cm⁻¹, with 82% of its kinetic energy on O (59% on O2 and 23% on O1) and 18% on Ba; and the lowest mode of the waves that double the cell, at q = (1/2, 0, 1/2), is 59 cm⁻¹, with 69% of its kinetic energy on Ba, 16% on Sb and 15% on O (12% on O2). A mode can be low because its atoms are heavy, so these shares needn't show which atom is held most loosely.", "At 300 K its phonons are strongly damped. Heat then also shifts their frequencies, which is left out, and can change the value by a third or more.", "A separate calculation of its harmonic spectrum, by frozen waves, found no imaginary mode at its own wavevectors."]}, "run_times": {"this_property": ["Drawing of randomly displaced supercells: 2 s on 4 vCPUs (AMD EPYC).", "r²SCAN single point, 88 runs: from 5 s (40 atoms, 12 k-points) to 15 s (50 atoms, 16 k-points) on 16 vCPUs (AMD EPYC), summing to 15 min.", "r²SCAN single point, 44 runs: from 12 s (30 atoms, 12 k-points) to 24 s (30 atoms, 18 k-points) on 4 vCPUs (AMD EPYC), summing to 12 min.", "r²SCAN DFPT permittivity and Born charges with their ground state (10 atoms, 144 k-points, further k-points of its own for the field's response): 12 s on 16 vCPUs (AMD EPYC).", "phono3py and FourPhonon, phonon Boltzmann transport with three-phonon scattering and randomly sampled four-phonon processes, after a fit of force constants to given forces (10 atoms, 810 three-phonon q-points): 2.4 min on 16 vCPUs (AMD EPYC).", "Together these used 5.5 vCPU-hours."]}}